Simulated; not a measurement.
{"step": "Al(N(CH3)2)Br* → AlBr* + N(CH3)2*", "face": "Al₃Ta(110)", "about": "Part of a network of reactions for the thermal atomic layer deposition of Al3Ta on itself. The slab was cut from the crystal at rev-vdW-DF2's lattice (a = 3.846, c = 8.550 Å), and is 8.1 Å thick, with its lowest 57% of atoms held and Al outermost. In rev-vdW-DF2 it had the lowest surface energy of 23 endings of 9 low-index faces that aren't polar, each in its smallest cell, at chemical potentials midway between those of the film's equilibria with its two neighbouring solids. In rev-vdW-DF2's tests of this slab with Cl, CO and an adatom, a finer k-mesh than the energies' moved an energy of adsorption by up to 0.01 eV (0.7%), a wider cell (where the site was the same) by 0.01 eV (0.6%), and more held layers by 0.04 eV (2.3%), where the percentages are of those energies' mean size.", "method": "Plane-wave PAW DFT in our DFT code. rev-vdW-DF2 made the structures and vibrations, from starts that learned potentials proposed, and r²SCAN+rVV10, optB88-vdW and RPBE are single points on those structures. optB88-vdW is close kin to rev-vdW-DF2, so their agreement shows little, and RPBE has no dispersion, so it binds large fragments too weakly. A star marks what is adsorbed. Each fragment is alone in its cell on a clean face, where a film that grows is crowded and rough. Energies are electronic, with no zero-point energy unless they say so. The slab is Al66Ta18, with its lowest 48 atoms held, in a cell of 1.40 nm² by 25 Å, with a dipole correction. Its k-mesh is 2×2 shifted for structures and 3×3 for energies, which are extrapolated from a Gaussian smearing of 0.2 eV. Each energy had a search for lower electronic states. rev-vdW-DF2's also tested for a magnet, and the other methods have spin only where it found one. Wavenumbers are with the slab held still, so by the reduced mass the stretch of a bond to one of its atoms is too low, by up to about half where that atom is much the lighter. Reactants and products are each at their lowest found, and apart, from runs that aren't among those timed here. Atoms count as bonded within 1.22 times the sum of their covalent radii plus 0.1 Å, and hollows of different stacking aren't told apart.", "search": "The learned potential PET-MAD began 18 scans and 40 guesses with the bonds half made, and refined the lowest, which it also tried at 24 other places. Another learned potential climbed from 32 copies of the lowest tops. DFT tried 3 of the lowest paths, and a lower one may exist. Moves between sites and conformers are taken to be faster than the step. One calculator jumped between all these structures, which is the likely cause of any warning on its trajectory's energy.", "known_errors": ["Against 15 barriers of small molecules on Ru, Rh, Ir and NiAl, derived from measurements (three are those of functionals that match molecular beams, one of them RPBE), the mean absolute error was 0.41 eV (46% of the mean size) in rev-vdW-DF2, 0.50 (55%) in r²SCAN+rVV10, 0.35 (39%) in optB88-vdW and 0.16 (18%) in RPBE. On average rev-vdW-DF2 put the 7 from the gas 0.56 eV (77%) too low, the 5 splittings on the surface 0.29 eV (31%) too low and the 3 recombinations 0.28 eV (22%) too high. In rev-vdW-DF2, 29 differences between them of over 0.2 eV (0.87 on average) were 58% off, and 86% had the right sign. So rev-vdW-DF2 missed our pass mark (0.2 eV and 25%, with differences under 50% off and 85% right in sign). RPBE met it. Trends between faces are barely tested. No measured case had a halogen, a precursor or a large ligand, or was on Mo or a silicide.", "In all 26 whole reactions that were checked against tabulated enthalpies (of metal halides, carbonyls and RuO₄), all four methods put the way from the gaseous precursor to the film too far uphill, by a mean 1.6 to 1.9 eV a molecule (47% to 57% of the mean size). Their spread doesn't show this error, and how it's shared among the steps is unknown.", "A random 162 steps were searched again on PET-MAD alone, about three times as hard and from another seed. In rev-vdW-DF2 its top was over 0.1 eV lower (about 14% of a typical barrier) in 24, and that much higher in 11. Only 10 of the lower ones were converged saddles that lead to the products, and those were at most 0.5 eV lower.", "As a test of the program alone, VASP made r²SCAN+rVV10 single points on the same structures for 1099 steps of smaller fragments without spin. Its barriers differed from our DFT code's by a mean 0.004 eV (0.6% of their mean size), and by at most 0.03."], "outcome": "The top is a saddle that was converged on DFT's forces, with a negative curvature along its mode. DFT relaxations from its two sides gave the structures before and after it. Those could stop at 0.05 eV/Å, so either may be a shelf and no true minimum.", "top_above_the_reactants_eV": {"rev-vdW-DF2": 1.14, "r²SCAN+rVV10": 1.26, "optB88-vdW": 1.14, "RPBE": 1.08, "range": "0.18 eV, 16% of their mean size (0.12 eV without RPBE)"}, "reaction_energy_eV": {"rev-vdW-DF2": 0.64, "r²SCAN+rVV10": 0.82, "optB88-vdW": 0.63, "RPBE": 0.63, "range": "0.19 eV, 28% of their mean size (0.19 eV without RPBE)", "signs": "agree"}, "rates": {"about": "By transition-state theory, at kT/h over the highest in free energy of the top and the two sides, with no tunnelling, diffusion or count of equivalent paths. Where two fragments meet, a constant is per site, and is to be multiplied by both coverages. The adsorbate's atoms vibrate harmonically on a rigid slab, with imaginary modes and those under 50 cm⁻¹ raised to that, which understates the entropy of what is loosely bound.", "°C": [200, 300, 400], "forward": {"rev-vdW-DF2_zero_point_change_to_the_top_eV": -0.04, "rev-vdW-DF2_prefactor_over_the_top_at_300_°C_per_s": "1.1e+13", "log10_rate_constant_per_s": {"rev-vdW-DF2": [1.3, 3.4, 4.9], "r²SCAN+rVV10": [0.0, 2.3, 4.0], "optB88-vdW": [1.3, 3.4, 4.9], "RPBE": [1.9, 3.9, 5.3], "range": [1.9, 1.6, 1.3], "range_without_RPBE": [1.3, 1.1, 0.9]}}, "backward": {"rev-vdW-DF2_zero_point_change_to_the_top_eV": -0.03, "rev-vdW-DF2_prefactor_over_the_top_at_300_°C_per_s": "1.1e+13", "log10_rate_constant_per_s": {"rev-vdW-DF2": [8.0, 8.9, 9.5], "r²SCAN+rVV10": [8.6, 9.4, 10.0], "optB88-vdW": [8.0, 8.9, 9.5], "RPBE": [8.5, 9.3, 9.9], "range": [0.6, 0.5, 0.5], "range_without_RPBE": [0.6, 0.5, 0.5]}}}, "in_rev-vdW-DF2": {"apart": {"Al(N(CH3)2)Br*": "Al to 4 Al and 1 Ta; N to 1 Al", "AlBr*": "Al to 4 Al and 1 Ta", "N(CH3)2*": "N to 2 Al"}, "along_the_path": {"before": {"eV_against_the_top_on_the_structures_mesh": -1.16, "parting_Al1–N7_Å": 1.95, "bonded": "Al to 4 Al and 1 Ta; N to 1 Al"}, "top": {"eV_against_the_top_on_the_structures_mesh": 0.0, "parting_Al1–N7_Å": 2.95, "bonded": "Al to 3 Al and 1 Ta; N to 1 Al"}, "after": {"eV_against_the_top_on_the_structures_mesh": -0.57, "parting_Al1–N7_Å": 3.84, "bonded": "Al to 4 Al and 1 Ta; N to 2 Al"}}, "at_the_top": {"bonds_to_the_slab_Å": {"Al1–Al(s)": [2.57, 2.78, 3.0], "Al1–Ta(s)": [2.62], "N7–Al(s)": [1.9]}, "own_bonds_Å": {"Al1–Br2": 2.3, "C3–N7": 1.46, "N7–C8": 1.46}, "bader_charge_e": -0.81, "bader_charges_e": {"Al1": 0.75, "Br2": -0.77, "C3": 0.32, "N7": -1.4, "C8": 0.32}, "work_function_eV": {"clean": 4.01, "with_it": 4.14}, "d_band_centre_of_the_bonded_atoms_when_clean_eV": 0.47, "largest_move_of_a_slab_atom_Å": 0.27, "wavenumbers_cm-1": "187i 26 33 83 107 124 137 158 172 223 230 261 264 441 477 917 1035 1069 1109 1129 1218 1386 1405 1412 1425 1439 1458 2868 2875 2913 2921 2960 2977", "structure_Å": "Al1 0.00 0.00 1.31; Br2 -0.46 0.80 3.41; C3 2.39 -2.65 2.86; H4 3.37 -2.82 3.34; H5 2.10 -3.57 2.33; H6 1.65 -2.46 3.66; N7 2.45 -1.52 1.93; C8 2.99 -0.33 2.59; H9 2.41 -0.08 3.50; H10 2.97 0.54 1.91; H11 4.04 -0.49 2.90; Ta(s) 0.40 0.36 -1.26; Al(s) -0.99 2.49 -0.04; Al(s) 1.77 -1.83 0.18; Al(s) -1.07 -2.03 0.14"}}, "notes_on_the_results": {"doubts": ["AlBr* moves an atom of the slab by 0.83 Å, so it doesn't simply lie on the face as that was cut."]}, "run_times": ["a search for a fragment's poses with the learned potential PET-MAD (95 atoms): 640 s on 16 vCPUs (AMD EPYC).", "a search for a step's saddles with the learned potential PET-MAD (95 atoms): 1,622 s on 16 vCPUs (Intel Xeon).", "rev-vdW-DF2 search for a saddle and its ends in our DFT code, with the learned potential PET-MAD choosing the steps, 2 runs (95 atoms): 366 to 503 s each on 16 vCPUs (AMD EPYC).", "rev-vdW-DF2 relaxation of a slab in our DFT code (84 atoms): 35 s on 16 vCPUs (AMD EPYC).", "rev-vdW-DF2 single point on a slab in our DFT code, with a search for lower electronic states, 3 runs (84 to 95 atoms): 18 to 251 s each on 16 vCPUs (AMD EPYC).", "r²SCAN+rVV10 single point on a slab in our DFT code, with a search for lower electronic states, 2 runs (84 to 95 atoms): 126 to 133 s each on 16 vCPUs (AMD EPYC).", "optB88-vdW single point on a slab in our DFT code, with a search for lower electronic states, 2 runs (84 to 95 atoms): 29 to 50 s each on 16 vCPUs (AMD EPYC).", "RPBE single point on a slab in our DFT code, with a search for lower electronic states, 2 runs (84 to 95 atoms): 28 to 44 s each on 16 vCPUs (AMD EPYC).", "searches for saddles and their ends with a learned potential, and not DFT (95 atoms): 16 s on one shared H100.", "rev-vdW-DF2 force constants of an adsorbate by finite differences in our DFT code, 2 runs (95 atoms): 599 to 626 s each on 16 vCPUs (AMD EPYC, Intel Xeon)."]}